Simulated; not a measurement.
{"formula": "Ca2Pt3Ge4", "space_group": "Cmce", "property": "plasma frequency and Fermi velocity", "method": {"name": "r²SCAN", "program": "The DFT code and BoltzTraP2 26.3.1", "known_error": "In our tests on 28 metals, its plasma frequencies missed the measured ones by 13% in the median and were mostly too high, most of all in the magnets Fe and FeSn, at 1.7 and 2.6 times the measured."}, "notes": ["BoltzTraP2 interpolated the bands from 1994 irreducible k-points. The sums over the Fermi surface are at 300 K, without spin–orbit coupling. The plasma frequency is Drude's, unscreened. All electrons are taken to have one mean free path λ, which isn't calculated. Correlations that make electrons heavier are left out."], "values": {"plasma_frequency_eV": 3.61, "rms_fermi_velocity_1e5_m_per_s": 4.76, "resistivity_times_mean_free_path_1e-16_ohm_m2": 20.2, "lowest_plasma_frequency_eV": 3.38, "highest_plasma_frequency_eV": 3.88, "resistivity_times_mean_free_path_along_best_axis_1e-16_ohm_m2": 17.8, "resistivity_times_mean_free_path_along_worst_axis_1e-16_ohm_m2": 25.6}, "structure": {"cell": {"a": 5.635, "b": 15.287, "c": 7.591}, "sites": [["Ca", "8f", 0, 0.1072, 0.4079], ["Pt", "4a", 0, 0, 0], ["Pt", "8e", 0.25, 0.2739, 0.25], ["Ge", "8e", 0.25, 0.4384, 0.25], ["Ge", "8f", 0, 0.182, 0.0293]], "relaxed_in": "r²SCAN", "starting_structure": "a calculated one from the Alexandria database"}, "ground_state": {"method": "r²SCAN", "program": "dft", "energy_above_hull_meV_per_atom": 97, "magnetic_order": "none"}, "notes_on_the_results": {"notes": ["The plasma frequency is 3.88 eV along a, 3.56 along c and 3.38 along b, with a root mean square of 3.61. On their own k-mesh, these sums have 0.40 states per eV and atom at the Fermi level.", "The resistivity times λ is 17.8 × 10⁻¹⁶ Ω m² along a, 18.7 along c and 25.6 along b, with a harmonic mean of 20.2."]}, "run_times": {"this_property": ["r²SCAN single point with band energies, 10 runs (18 atoms, 144 k-points): from 26 s (bands at 285 k-points) to 2.5 min (bands at 997 k-points) on 16 vCPUs, summing to 14 min.", "BoltzTraP2, band interpolation and Boltzmann transport, 5 runs (18 atoms, 8 bands): from 4 s (50 irreducible k-points) to 33 s (1,994 irreducible k-points) on 4 vCPUs (AMD EPYC), summing to 58 s.", "Together these used 3.8 vCPU-hours."]}}